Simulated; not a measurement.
{"formula": "Cs(NH3)OH", "space_group": "P2_1/c", "property": "spin–orbit splittings at the band edges", "method": {"name": "r²SCAN with spin–orbit coupling", "program": "dft", "known_error": "In our tests on 11 semiconductors with no atom heavier than tellurium, r²SCAN's split-off energies were typically 5% under the measured ones (in Carrier and Wei, arXiv:cond-mat/0403409), while its gaps are usually too narrow, and its spin splittings have had only one test against measurement (Sakano et al., arXiv:1205.3005)."}, "notes": ["The bands, and so the gap, were made self-consistent with spin–orbit coupling, with no atom moved.", "The crystal has an inversion, which with time reversal keeps every level twofold, so no band's spins are split.", "Coordinates of k are in the reciprocal axes of the conventional cell.", "The remaining notes are on the crystal's structure and ground state.", "The gap in r²SCAN+rVV10 is typically 20 to 30% too narrow, by our tests."], "structure": {"cell": {"a": 4.357, "b": 18.19, "c": 7.945, "beta": 90.07}, "sites": [["Cs", "4e", 0.241, 0.2162, 0.4367], ["Cs", "4e", 0.247, 0.0639, 0.8338], ["O", "4e", 0.2819, 0.0492, 0.2339], ["O", "4e", 0.2728, 0.6962, 0.7447], ["N", "4e", 0.2193, 0.6553, 0.3897], ["N", "4e", 0.245, 0.5707, 0.0065], ["H", "4e", 0.0532, 0.5624, 0.0789], ["H", "4e", 0.1316, 0.0852, 0.197], ["H", "4e", 0.2508, 0.7064, 0.3354], ["H", "4e", 0.2521, 0.6634, 0.5172], ["H", "4e", 0.256, 0.5269, 0.9254], ["H", "4e", 0.2587, 0.6585, 0.8308], ["H", "4e", 0.3876, 0.6205, 0.3462], ["H", "4e", 0.426, 0.5658, 0.0897]], "relaxed_in": "r²SCAN+rVV10", "starting_structure": "a calculated one from the Materials Project"}, "values": {"r²SCAN_gap_without_the_coupling_eV": 4.9, "r²SCAN_gap_with_the_coupling_eV": 4.9, "valence_top_at": "near k = (0.48, 0, −0.13)", "conduction_bottom_at": "Γ", "valence_spin_splitting_meV": 0, "valence_spin_splitting_coefficient_α_eV_Å": 0, "conduction_spin_splitting_meV": 0, "conduction_spin_splitting_coefficient_α_eV_Å": 0}, "ground_state": {"method": "r²SCAN+rVV10", "program": "dft", "energy_above_hull_meV_per_atom": 0, "magnetic_order": "none"}, "notes_on_the_results": {"notes": ["Without the coupling, neither edge is a threefold level that lies clear of the other bands, so no split-off energy is given."]}, "run_times": {"this_property": ["r²SCAN single point, 2 runs (56 atoms): 12 s (18 k-points) and 22 s (72 k-points) on 16 vCPUs (AMD EPYC).", "r²SCAN single point with band energies, 3 runs (56 atoms, 18 k-points): from 11 s (bands at 27 k-points) to 16 s (bands at 51 k-points) on 16 vCPUs (AMD EPYC), summing to 38 s.", "r²SCAN+SOC single point with band energies (56 atoms, 18 k-points, with a search for the band edges over many further k-points): 40 s on 16 vCPUs (AMD EPYC).", "Together these used 30 vCPU-minutes."]}}